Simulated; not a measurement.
{"formula": "Ga5As2PS3", "space_group": "Pmm2", "property": "relaxed structure and formation energy", "method": {"name": "r²SCAN", "program": "dft", "known_error": "On compounds other than oxides and halides in our tests, it missed measured formation enthalpies by 0.06 eV per atom and volumes by 1.6% on average. Its competing phases and elements may have used one too. Put on one zero, their energies agreed within 0.13 meV per atom in nine of ten, but about one magnetic run in fifty ended in another state."}, "notes": ["A learned potential took the relaxation's first steps, and DFT finished it. No distortion of lower symmetry was looked for, except any that an order of spins or orbitals brings, so the crystal may be unstable against one.", "The hull is built from a list of measured and predicted phases of these elements, in the same method. Most of those were relaxed by a learned potential and then loosely by DFT, which in a few left the potential's cell as it was.", "A label such as Ga1 counts that element's sites, in the structure's order.", "Our list of phases has no other structure of this formula, so none was compared.", "The gap in r²SCAN is typically 20 to 30% too narrow, by our tests."], "values": {"formation_energy_eV_per_atom": -0.613, "energy_above_hull_meV_per_atom": 17, "cohesive_energy_eV_per_atom": 3.54, "band_gap_eV": 1.63, "gap_is_direct": true, "least_direct_gap_eV": 1.63, "density_g_per_cm3": 4.23, "volume_Å3_per_atom": 22.35, "magnetic_order": "none", "dimensions_of_bonding": 3, "is_polar": true, "nearest_neighbours_Å": {"Ga–S": 2.21, "Ga–P": 2.36, "Ga–As": 2.41}, "neighbours": {"Ga1": "2 P at 2.36 Å and 2 As at 2.44 Å [GaP₂As₂ tetrahedron]", "Ga2": "3 S (1 at 2.21 and 2 at 2.37 Å) and 1 As at 2.45 Å [GaS₃As tetrahedron]", "Ga3": "1 S at 2.31 Å, 1 P at 2.36 Å and 2 As at 2.41 Å [GaSPAs₂ tetrahedron, angles 106 to 113°]", "As": "4 Ga (2 at 2.41, 1 at 2.44 and 1 at 2.45 Å)", "P": "4 Ga at 2.36 Å", "S1": "2 Ga at 2.21 Å (109° apart)", "S2": "3 Ga (1 at 2.31 and 2 at 2.37 Å)"}, "shortest_distances_of_other_pairs_Å": {"Ga–Ga": 3.59}, "lowest_mixture_of_other_formulas": [{"formula": "Ga2S3", "space_group": "Cc", "share_of_atoms": 0.455, "formation_energy_eV_per_atom": -0.813, "structure_is_from": "the Materials Project"}, {"formula": "GaAs", "space_group": "F-43m", "share_of_atoms": 0.364, "formation_energy_eV_per_atom": -0.454, "structure_is_from": "the Materials Project"}, {"formula": "GaP", "space_group": "F-43m", "share_of_atoms": 0.182, "formation_energy_eV_per_atom": -0.526, "structure_is_from": "the Materials Project"}], "energy_above_that_mixture_meV_per_atom": 17}, "structure": {"cell": {"a": 3.853, "b": 11.556, "c": 5.521}, "sites": [["Ga", "1a", 0, 0, 0], ["Ga", "2g", 0, 0.3448, 0.0127], ["Ga", "2h", 0.5, 0.1686, 0.4881], ["As", "2g", 0, 0.174, 0.7508], ["P", "1c", 0.5, 0, 0.2465], ["S", "1b", 0, 0.5, 0.7801], ["S", "2h", 0.5, 0.3373, 0.2628]], "relaxed_in": "r²SCAN", "before_relaxation": {"source": "a calculated one, made by putting other elements into a structure from the Materials Project or the Crystallography Open Database and relaxing it with the learned potential PET-OMat", "space_group": "Pmm2", "cell": {"a": 3.91, "b": 11.713, "c": 5.589}, "sites": [["Ga", "1a", 0, 0, 0], ["Ga", "2g", 0, 0.3445, 0.0139], ["Ga", "2h", 0.5, 0.1678, 0.4868], ["As", "2g", 0, 0.174, 0.7496], ["P", "1c", 0.5, 0, 0.2454], ["S", "1b", 0, 0.5, 0.7842], ["S", "2h", 0.5, 0.3366, 0.2633]]}}, "notes_on_the_results": {"notes": ["Through its 2 As and 2 P, Ga1 shares corners with 12 Ga (Ga–P/As–Ga 109 to 110°). Through its 1 As and 3 S, Ga2 shares corners with 8 Ga (Ga–S/As–Ga 109 to 112°). Through its 2 As, 1 P and 1 S, Ga3 shares corners with 11 Ga (Ga–S/P/As–Ga 106 to 112°).", "The formation energy is relative to α-Ga, black As (not its usual form), black P (measured enthalpies usually start from red P or else from white P, which lies higher) and orthorhombic S₈.", "No moments survive from a start with parallel spins.", "The band gap is direct, at Γ. The valence bands are as high at the zone-boundary point k = (0, 0.5, 0), to within 0.01 eV. Here k is in the reciprocal axes of the conventional cell."]}, "run_times": {"relaxation_and_ground_state": ["The learned potential PET-MAD, first guess at the structure, which DFT may not use (11 atoms): 13 s on 4 vCPUs (Intel Xeon).", "r²SCAN single point, 2 runs (11 atoms): 22 s (32 k-points, spin-polarised) and 26 s (160 k-points) on 4 vCPUs (AMD EPYC).", "r²SCAN relaxation (11 atoms, 32 k-points, 4 steps): 19 s on 4 vCPUs (AMD EPYC).", "r²SCAN single point with band energies, 2 runs (11 atoms, 32 k-points): 20 s (bands at 23 k-points) and 35 s (bands at 80 k-points) on 4 vCPUs (AMD EPYC).", "Together these used 9.0 vCPU-minutes."]}}